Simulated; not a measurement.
{"formula": "RbSr2Nb3O10", "space_group": "P4/mmm", "property": "electric field gradients and quadrupole couplings", "method": {"name": "r²SCAN", "program": "dft", "known_error": "In our tests on 74 crystals, 83 quadrupole couplings of various elements lay typically 10% from the measured ones, and within 25% four times in five, though small ones can be far off."}, "notes": ["The gradients are for atoms at rest. Vzz is the tensor's principal value of largest size. A coupling is the size of eQVzz/h, for the isotope's tabulated quadrupole moment Q (Stone, IAEA, INDC(NDS)-0833, 2021). A site's number counts its element's sites in the structure's order.", "The remaining notes are on the crystal's structure and ground state.", "The gap in r²SCAN is typically 20 to 30% too narrow, by our tests."], "values": {"sites": {"Rb": {"Vzz_1e21_V_per_m2": 1.81, "asymmetry": 0.0, "isotope": "87Rb", "quadrupole_coupling_size_MHz": 5.85, "highest_NQR_line_MHz": 2.92}, "Sr": {"Vzz_1e21_V_per_m2": 1.81, "asymmetry": 0.0, "isotope": "87Sr", "quadrupole_coupling_size_MHz": 13.3, "highest_NQR_line_MHz": 2.22}, "Nb1": {"Vzz_1e21_V_per_m2": -7.01, "asymmetry": 0.0, "Vzz_axis": "along c (towards a neighbouring O)", "isotope": "93Nb", "quadrupole_coupling_size_MHz": 54.2, "highest_NQR_line_MHz": 9.03}, "Nb2": {"Vzz_1e21_V_per_m2": 1.47, "asymmetry": 0.0, "Vzz_axis": "along c (towards a neighbouring O)", "isotope": "93Nb", "quadrupole_coupling_size_MHz": 11.4, "highest_NQR_line_MHz": 1.9}, "O1": {"Vzz_1e21_V_per_m2": -1.4, "asymmetry": 0.48, "isotope": "17O", "quadrupole_coupling_size_MHz": 0.865, "highest_NQR_line_MHz": 0.249}, "O2": {"Vzz_1e21_V_per_m2": -3.54, "asymmetry": 0.0, "isotope": "17O", "quadrupole_coupling_size_MHz": 2.19, "highest_NQR_line_MHz": 0.657}, "O3": {"Vzz_1e21_V_per_m2": -0.69, "asymmetry": 0.0, "isotope": "17O", "quadrupole_coupling_size_MHz": 0.427, "highest_NQR_line_MHz": 0.128}, "O4": {"Vzz_1e21_V_per_m2": 3.22, "asymmetry": 0.72, "isotope": "17O", "quadrupole_coupling_size_MHz": 1.99, "highest_NQR_line_MHz": 0.553}}}, "structure": {"cell": {"a": 3.933, "c": 15.24}, "sites": [["Rb", "1a", 0, 0, 0], ["Sr", "2g", 0, 0, 0.3542], ["Nb", "1d", 0.5, 0.5, 0.5], ["Nb", "2h", 0.5, 0.5, 0.2134], ["O", "2e", 0, 0.5, 0.5], ["O", "2h", 0.5, 0.5, 0.0979], ["O", "2h", 0.5, 0.5, 0.372], ["O", "4i", 0, 0.5, 0.2406]], "relaxed_in": "r²SCAN", "starting_structure": "a measured one from the Crystallography Open Database"}, "ground_state": {"method": "r²SCAN", "program": "dft", "energy_above_hull_meV_per_atom": 0, "magnetic_order": "none"}, "notes_on_the_results": {"notes": ["By Löwdin's projections, Nb1's d orbitals hold 3.09 electrons, and dxy + dx²−y² − (dxz + dyz)/2 − dz² is −0.11, with z along the axis of Vzz; Nb2's d orbitals hold 3.07 electrons, and dxy + dx²−y² − (dxz + dyz)/2 − dz² is −0.22, with z along the axis of Vzz. These counts move charge from anions to cations, so they compare only between sites with like neighbours, and to about 0.03 electron. A positive imbalance makes Vzz more positive, but uneven p orbitals, which aren't counted, often outweigh it."]}, "run_times": {"this_property": ["r²SCAN single point with electric field gradients (16 atoms, 196 k-points): 6 s on 4 vCPUs (AMD EPYC).", "r²SCAN single point (16 atoms, 196 k-points): 8 s on 4 vCPUs (AMD EPYC).", "Together these used 56 vCPU-seconds."]}}